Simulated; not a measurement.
{"material": "Nb₂Se₃ on 4H-SiC(0001)", "family": "contacts to silicon carbide", "design": {"semiconductor": "4H-SiC", "face": "(0001)", "contact": "Nb2Se3"}, "name": "Nb₂Se₃ on 4H-SiC(0001)", "semiconductor": "4H-SiC", "semiconductor_face": "(0001)", "contact": "Nb2Se3", "contact_structure": "relaxed from COD 2107255", "contact_space_group": "P2_1/m", "spin": "none, so any magnetic order is left out", "terminating_element": null, "segregated_element": null, "method": "Periodic cells of alternating semiconductor and contact, each with two interfaces and its own orientation of the contact, which takes the strain. The learned potential PET-MAD chose each cell's endings and arrangement. Our DFT code then relaxed all but the semiconductor's middle in r²SCAN (PAW, 480 eV). A barrier joins r²SCAN's Fermi level to the bulk's HSE06 band edges through the electrostatic potential in that middle, with spin–orbit coupling in the valence edge. It is the named face's, and the interface energy is the mean of that face's and the opposite one's. The interface energy is against the bulk semiconductor and the strained contact, whose strain energy is the learned potential's, at the chemical potentials given, which are in the middle of any range that is left free, and against the pure element for any added atoms. That with no reservoir has each cell at the potentials that favour it least, of those that the two crystals allow. A relaxation has settled once its forces are under 0.12 eV/Å and the next step promises under 0.03 eV, or once they are under 0.35 eV/Å and two steps have gained under 0.03 eV.", "check_against_measurements": {"summary": "This method failed its comparison with measurements on such contacts. Against 8 published barriers of cleanly laid or reacted contacts on bare 6H-SiC, it was 0.39 eV off (root mean square), and 0.18 eV too high on average. Seven more, on oxygen-covered 3C-SiC, were 0.71 eV too low. Over all 15, the difference between two contacts was 0.51 eV off, which is worse than the 0.41 eV of predicting none, and had the right sign in only 12 of 23 pairs that differ by 0.2 eV or more. Most compounds, and interface energies, are unchecked. The calculated gaps are 0.11 to 0.14 eV under the measured ones in Hara's thesis (Kyoto University). So these values are this method's, and aren't known to be a real contact's.", "properties": {}}, "notes": ["with one cell, the barrier is that of the arrangement found, and another search could give a different one", "on this polar face the barrier is rough, as the potential's slope in the semiconductor's middle is followed in a straight line to the face", "every interface is clean and at 0 K; the search lets the outer 3 to 4 Å of each crystal mix, which for a reactive metal can take up most or all of the contact, as that may be only 11 Å thick", "the search is short and can miss the lowest arrangement, and the barriers have no image lowering or band bending", "the k-mesh is shifted to leave out the zone's centre, so states at a band's very edge aren't sampled; a negative barrier means that the Fermi level lies in the band, and its size is rough", "VASP supplied the band edges' small steps from the k-mesh to the true extrema, and the spin–orbit shift", "the search could add or remove outer atoms, so the element that meets the contact needn't be the one that usually ends this face"], "electron_barrier_eV": 0.59, "hole_barrier_eV": 2.54, "hse06_band_gap_eV": 3.14, "interface_energy_J_per_m2": 2.01, "interface_energy_with_no_reservoir_J_per_m2": 2.46, "values_are": "means over the cells", "cells_without_a_result": 0, "barrier_standard_error_eV": 0.27, "barrier_standard_error_is": "from the 0.27 eV by which such a contact's cells usually scatter", "chemical_potentials_against_the_elements_eV": {"Si": -0.36, "C": -0.36, "Nb": -1.25, "Se": -0.83}, "cells": [{"contact_face": "(001)", "contact_strains_percent": [2.4, -6.8], "area_angstrom2": 65.5, "formula": "C64Nb20Se29Si72", "electron_barrier_eV": 0.59, "hole_barrier_eV": 2.54, "interface_energy_J_per_m2": 2.01, "rough_electron_barrier_at_the_opposite_face_eV": 1.79, "k_mesh": [4, 4, 1], "largest_force_eV_per_angstrom": 0.111, "relaxation_settled": true, "thickest_mixed_layer_angstrom": 0.0, "contact_atoms": 49, "contact_atoms_over_3.6_angstrom_from_the_semiconductors": 36, "structure_from_the_learned_potential": {"lattice_angstrom": [[6.152, 0.0, 0.0], [0.0, 10.655, 0.0], [1.775, -4.221, 38.189]], "species": ["Se", "Se", "Se", "Se", "Se", "Se", "Nb", "Nb", "Nb", "Nb", "Nb", "Nb", "Si", "Si", "Si", "Si", "Si", "Si", "Si", "Si", "C", "C", "C", "C", "C", "C", "C", "C", "Si", "Si", "Si", "Si", "Si", "Si", "Si", "Si", "C", "C", "C", "C", "C", "C", "C", "C", "Si", "Si", "Si", "Si", "Si", "Si", "Si", "Si", "C", "C", "C", "C", "C", "C", "C", "C", "Si", "Si", "Si", "Si", "Si", "Si", "Si", "Si", "C", "C", "C", "C", "C", "C", "C", "C", "Si", "Si", "Si", "Si", "Si", "Si", "Si", "Si", "C", "C", "C", "C", "C", "C", "C", "C", "Si", "Si", "Si", "Si", "Si", "Si", "Si", "Si", "C", "C", "C", "C", "C", "C", "C", "C", "Si", "Si", "Si", "Si", "Si", "Si", "Si", "Si", "C", "C", "C", "C", "C", "C", "C", "C", "Si", "Si", "Si", "Si", "Si", "Si", "Si", "Si", "C", "C", "C", "C", "C", "C", "C", "C", "Si", "Si", "Si", "Si", "Si", "Si", "Si", "Si", "Se", "Se", "Se", "Se", "Se", "Nb", "Nb", "Se", "Se", "Se", "Se", "Se", "Se", "Nb", "Nb", "Nb", "Nb", "Nb", "Nb", "Se", "Se", "Se", "Se", "Se", "Se", "Nb", "Nb", "Nb", "Se", "Se", "Se", "Se", "Se", "Se", "Nb", "Nb", "Nb"], "cartesian_positions_angstrom": [[4.67, 4.418, -13.325], [1.461, 9.812, -13.26], [4.649, 8.021, -13.241], [1.493, 2.625, -13.184], [4.607, 0.89, -12.882], [1.618, 6.215, -12.764], [3.389, 3.052, -11.471], [3.321, 9.429, -11.472], [0.297, 4.108, -11.482], [4.016, 6.18, -11.477], [0.366, 8.354, -11.479], [0.943, 0.857, -11.426], [5.121, 10.071, -9.793], [3.071, 1.188, -9.786], [2.564, 7.376, -9.789], [5.616, 2.085, -9.784], [0.015, 6.507, -9.785], [2.054, 4.75, -9.783], [4.621, 4.439, -9.646], [1.53, 9.754, -9.63], [4.722, 9.792, -7.897], [2.998, 7.183, -7.895], [6.067, 1.86, -7.894], [6.121, 6.991, -7.892], [3.042, 1.664, -7.892], [1.651, 4.466, -7.892], [4.612, 4.44, -7.798], [1.536, 9.762, -7.788], [4.547, 6.232, -7.26], [0.016, 8.809, -7.26], [1.468, 0.904, -7.262], [3.124, 8.925, -7.259], [0.048, 3.603, -7.26], [3.095, 3.483, -7.259], [1.54, 6.215, -7.206], [4.612, 0.886, -7.209], [3.098, 8.896, -5.36], [0.004, 8.851, -5.361], [4.614, 0.887, -5.333], [3.082, 3.523, -5.36], [1.51, 0.896, -5.362], [0.021, 3.57, -5.361], [4.588, 6.224, -5.36], [1.538, 6.214, -5.331], [4.628, 9.763, -4.72], [1.538, 9.766, -4.738], [-0.005, 1.79, -4.721], [4.614, 4.439, -4.737], [3.064, 1.763, -4.721], [1.554, 4.435, -4.721], [-0.01, 7.092, -4.72], [3.072, 7.117, -4.72], [4.614, 9.767, -2.836], [1.538, 9.767, -2.836], [0.0, 1.776, -2.836], [4.614, 4.44, -2.836], [3.076, 1.776, -2.836], [1.538, 4.44, -2.836], [0.0, 7.103, -2.836], [3.076, 7.103, -2.836], [0.0, 0.0, -2.205], [3.076, 0.0, -2.205], [1.538, 2.664, -2.205], [0.0, 5.327, -2.205], [4.614, 2.664, -2.205], [3.076, 5.327, -2.205], [1.538, 7.991, -2.205], [4.614, 7.991, -2.205], [0.0, 0.0, -0.312], [3.076, 0.0, -0.312], [1.538, 2.664, -0.312], [0.0, 5.327, -0.312], [4.614, 2.664, -0.312], [3.076, 5.327, -0.312], [1.538, 7.991, -0.312], [4.614, 7.991, -0.312], [4.614, 9.767, 0.312], [1.538, 9.767, 0.312], [0.0, 1.776, 0.312], [4.614, 4.44, 0.312], [3.076, 1.776, 0.312], [1.538, 4.44, 0.312], [0.0, 7.103, 0.312], [3.076, 7.103, 0.312], [4.614, 9.767, 2.199], [1.538, 9.767, 2.199], [0.0, 1.776, 2.199], [4.614, 4.44, 2.199], [3.076, 1.776, 2.199], [1.538, 4.44, 2.199], [0.0, 7.103, 2.199], [3.076, 7.103, 2.199], [3.076, 8.879, 2.83], [0.0, 8.879, 2.83], [4.614, 0.888, 2.83], [3.076, 3.552, 2.83], [1.538, 0.888, 2.83], [0.0, 3.552, 2.83], [4.614, 6.215, 2.83], [1.538, 6.215, 2.83], [3.073, 8.876, 4.724], [0.0, 8.874, 4.724], [4.616, 0.887, 4.731], [3.082, 3.556, 4.736], [1.54, 0.897, 4.739], [0.002, 3.557, 4.736], [4.61, 6.212, 4.744], [1.537, 6.219, 4.734], [4.612, 9.756, 5.324], [1.536, 9.768, 5.326], [-0.006, 1.785, 5.344], [4.618, 4.436, 5.366], [3.087, 1.783, 5.346], [1.544, 4.446, 5.343], [-0.004, 7.101, 5.347], [3.071, 7.105, 5.35], [4.61, 9.744, 7.213], [1.532, 9.776, 7.219], [1.558, 4.446, 7.24], [6.14, 7.098, 7.258], [6.143, 1.788, 7.258], [3.096, 1.784, 7.26], [3.061, 7.11, 7.265], [4.626, 4.436, 7.3], [6.132, 10.651, 7.803], [3.087, 10.648, 7.813], [1.512, 8.01, 7.849], [1.547, 2.672, 7.837], [4.604, 7.982, 7.875], [0.031, 5.322, 7.88], [3.083, 5.337, 7.885], [4.619, 2.666, 7.931], [6.107, 10.649, 9.681], [3.101, 10.64, 9.692], [1.552, 2.667, 9.716], [1.477, 8.043, 9.769], [0.069, 5.304, 9.782], [3.095, 5.352, 9.8], [4.586, 7.97, 9.834], [4.622, 2.66, 10.065], [1.52, 9.864, 10.285], [0.093, 1.714, 10.365], [3.003, 7.136, 10.385], [4.605, 9.757, 10.368], [6.128, 7.059, 10.433], [2.995, 1.714, 10.424], [1.613, 4.405, 10.426], [4.653, 4.534, 10.482], [1.542, 0.762, 12.177], [2.088, 7.391, 12.531], [5.125, 5.612, 12.504], [2.082, 3.912, 12.602], [4.776, 9.979, 12.635], [3.176, 5.83, 14.195], [3.244, 8.778, 14.325], [0.958, 9.101, 15.469], [0.921, 5.586, 15.51], [0.86, 2.0, 15.466], [4.063, 3.815, 15.88], [4.08, 0.138, 15.944], [4.221, 7.28, 16.061], [0.405, 7.346, 17.351], [0.352, 0.201, 17.268], [0.339, 3.785, 17.259], [2.654, 9.113, 17.447], [2.623, 2.0, 17.28], [2.654, 5.499, 17.421], [5.131, 9.112, 18.928], [5.05, 1.994, 18.785], [5.138, 5.531, 18.917], [2.142, 7.302, 19.209], [2.097, 0.279, 19.155], [2.095, 3.705, 19.145], [6.093, 7.317, 20.831], [6.026, 0.498, 20.698], [6.03, 3.499, 20.695], [1.216, 9.198, 21.919], [1.36, 2.0, 22.111], [1.221, 5.445, 21.934], [3.857, 7.328, 21.95], [4.004, 0.102, 22.128], [4.012, 3.894, 22.121], [5.36, 8.795, 23.356], [5.253, 1.994, 23.194], [5.357, 5.853, 23.357]]}, "structure_relaxed_in_r2scan": {"lattice_angstrom": [[6.152, 0.0, 0.0], [0.0, 10.655, 0.0], [1.79, -4.234, 38.23]], "species": ["Se", "Se", "Se", "Se", "Se", "Se", "Nb", "Nb", "Nb", "Nb", "Nb", "Nb", "Si", "Si", "Si", "Si", "Si", "Si", "Si", "Si", "C", "C", "C", "C", "C", "C", "C", "C", "Si", "Si", "Si", "Si", "Si", "Si", "Si", "Si", "C", "C", "C", "C", "C", "C", "C", "C", "Si", "Si", "Si", "Si", "Si", "Si", "Si", "Si", "C", "C", "C", "C", "C", "C", "C", "C", "Si", "Si", "Si", "Si", "Si", "Si", "Si", "Si", "C", "C", "C", "C", "C", "C", "C", "C", "Si", "Si", "Si", "Si", "Si", "Si", "Si", "Si", "C", "C", "C", "C", "C", "C", "C", "C", "Si", "Si", "Si", "Si", "Si", "Si", "Si", "Si", "C", "C", "C", "C", "C", "C", "C", "C", "Si", "Si", "Si", "Si", "Si", "Si", "Si", "Si", "C", "C", "C", "C", "C", "C", "C", "C", "Si", "Si", "Si", "Si", "Si", "Si", "Si", "Si", "C", "C", "C", "C", "C", "C", "C", "C", "Si", "Si", "Si", "Si", "Si", "Si", "Si", "Si", "Se", "Se", "Se", "Se", "Se", "Nb", "Nb", "Se", "Se", "Se", "Se", "Se", "Se", "Nb", "Nb", "Nb", "Nb", "Nb", "Nb", "Se", "Se", "Se", "Se", "Se", "Se", "Nb", "Nb", "Nb", "Se", "Se", "Se", "Se", "Se", "Se", "Nb", "Nb", "Nb"], "cartesian_positions_angstrom": [[4.641, 4.404, -13.31], [1.453, 9.815, -13.271], [4.621, 8.04, -13.228], [1.463, 2.609, -13.196], [4.614, 0.889, -12.869], [1.617, 6.212, -12.809], [3.347, 3.058, -11.477], [3.309, 9.442, -11.457], [0.274, 4.101, -11.472], [4.007, 6.179, -11.48], [0.36, 8.357, -11.482], [0.942, 0.837, -11.417], [5.13, 10.023, -9.808], [3.034, 1.233, -9.782], [2.61, 7.387, -9.785], [5.666, 2.093, -9.786], [-0.002, 6.553, -9.787], [2.007, 4.718, -9.784], [4.635, 4.44, -9.674], [1.532, 9.751, -9.646], [4.724, 9.794, -7.903], [3.004, 7.181, -7.891], [6.073, 1.858, -7.894], [6.126, 6.999, -7.892], [3.047, 1.674, -7.889], [1.641, 4.468, -7.891], [4.609, 4.441, -7.817], [1.54, 9.764, -7.8], [4.552, 6.229, -7.265], [0.018, 8.816, -7.262], [1.473, 0.902, -7.264], [3.126, 8.927, -7.265], [0.041, 3.6, -7.264], [3.093, 3.49, -7.265], [1.541, 6.216, -7.21], [4.615, 0.886, -7.216], [3.098, 8.896, -5.357], [0.007, 8.85, -5.356], [4.615, 0.885, -5.33], [3.084, 3.523, -5.358], [1.511, 0.893, -5.357], [0.019, 3.57, -5.357], [4.588, 6.22, -5.358], [1.54, 6.213, -5.327], [4.629, 9.763, -4.725], [1.539, 9.765, -4.742], [-0.004, 1.789, -4.726], [4.614, 4.439, -4.741], [3.067, 1.764, -4.727], [1.552, 4.435, -4.726], [-0.009, 7.091, -4.725], [3.073, 7.116, -4.726], [4.614, 9.767, -2.836], [1.538, 9.767, -2.836], [0.0, 1.776, -2.836], [4.614, 4.44, -2.836], [3.076, 1.776, -2.836], [1.538, 4.44, -2.836], [0.0, 7.103, -2.836], [3.076, 7.103, -2.836], [0.0, 0.0, -2.205], [3.076, 0.0, -2.205], [1.538, 2.664, -2.205], [0.0, 5.327, -2.205], [4.614, 2.664, -2.205], [3.076, 5.327, -2.205], [1.538, 7.991, -2.205], [4.614, 7.991, -2.205], [0.0, 0.0, -0.312], [3.076, 0.0, -0.312], [1.538, 2.664, -0.312], [0.0, 5.327, -0.312], [4.614, 2.664, -0.312], [3.076, 5.327, -0.312], [1.538, 7.991, -0.312], [4.614, 7.991, -0.312], [4.614, 9.767, 0.312], [1.538, 9.767, 0.312], [0.0, 1.776, 0.312], [4.614, 4.44, 0.312], [3.076, 1.776, 0.312], [1.538, 4.44, 0.312], [0.0, 7.103, 0.312], [3.076, 7.103, 0.312], [4.614, 9.767, 2.199], [1.538, 9.767, 2.199], [0.0, 1.776, 2.199], [4.614, 4.44, 2.199], [3.076, 1.776, 2.199], [1.538, 4.44, 2.199], [0.0, 7.103, 2.199], [3.076, 7.103, 2.199], [3.076, 8.879, 2.83], [0.0, 8.879, 2.83], [4.614, 0.888, 2.83], [3.076, 3.552, 2.83], [1.538, 0.888, 2.83], [0.0, 3.552, 2.83], [4.614, 6.215, 2.83], [1.538, 6.215, 2.83], [3.072, 8.874, 4.72], [-0.0, 8.873, 4.72], [4.615, 0.884, 4.727], [3.081, 3.552, 4.732], [1.538, 0.894, 4.737], [0.001, 3.556, 4.732], [4.608, 6.209, 4.741], [1.534, 6.217, 4.73], [4.611, 9.756, 5.328], [1.536, 9.766, 5.332], [-0.008, 1.784, 5.347], [4.616, 4.433, 5.368], [3.087, 1.782, 5.35], [1.543, 4.445, 5.344], [-0.006, 7.101, 5.35], [3.069, 7.105, 5.354], [4.608, 9.749, 7.206], [1.532, 9.773, 7.216], [1.553, 4.444, 7.228], [6.138, 7.098, 7.248], [6.142, 1.787, 7.249], [3.092, 1.782, 7.255], [3.058, 7.111, 7.256], [4.622, 4.435, 7.29], [6.131, 10.65, 7.815], [3.086, 10.646, 7.825], [1.506, 8.009, 7.865], [1.543, 2.674, 7.843], [4.602, 7.986, 7.878], [0.028, 5.323, 7.884], [3.077, 5.338, 7.889], [4.618, 2.664, 7.936], [6.105, 10.649, 9.682], [3.096, 10.641, 9.693], [1.545, 2.671, 9.709], [1.464, 8.037, 9.774], [0.054, 5.301, 9.773], [3.084, 5.353, 9.783], [4.583, 7.98, 9.817], [4.62, 2.655, 10.043], [1.515, 9.858, 10.31], [0.09, 1.714, 10.377], [3.002, 7.134, 10.388], [4.601, 9.76, 10.383], [6.103, 7.049, 10.456], [2.987, 1.719, 10.429], [1.602, 4.406, 10.432], [4.633, 4.527, 10.489], [1.547, 0.8, 12.183], [2.055, 7.415, 12.517], [5.1, 5.682, 12.468], [2.076, 3.938, 12.604], [4.759, 10.006, 12.637], [3.159, 5.904, 14.207], [3.234, 8.739, 14.336], [0.981, 9.062, 15.527], [0.944, 5.606, 15.553], [0.829, 1.995, 15.453], [4.051, 3.824, 15.893], [4.074, 0.127, 15.954], [4.199, 7.292, 16.141], [0.42, 7.332, 17.414], [0.357, 0.226, 17.272], [0.34, 3.758, 17.255], [2.695, 9.086, 17.49], [2.638, 1.988, 17.279], [2.692, 5.506, 17.46], [5.156, 9.127, 18.929], [5.053, 1.992, 18.759], [5.154, 5.506, 18.916], [2.184, 7.288, 19.269], [2.107, 0.283, 19.167], [2.104, 3.688, 19.155], [6.144, 7.298, 20.836], [6.037, 0.538, 20.688], [6.045, 3.454, 20.678], [1.207, 9.19, 21.954], [1.314, 1.998, 22.187], [1.224, 5.432, 21.981], [3.919, 7.337, 21.961], [4.01, 0.084, 22.124], [4.038, 3.897, 22.134], [5.386, 8.781, 23.44], [5.212, 1.973, 23.251], [5.38, 5.883, 23.436]]}}], "notes_on_the_results": {"notes": ["the search could add or remove atoms at the chemical potentials given, as if from a reservoir, and the interface energy includes what that gained; had the two crystals been their only source, with pure elements left over, the same cells would give 2.46 J/m², or less if those elements reacted in turn"]}, "run_times": ["structure search with the learned potential PET-MAD (185 atoms): 1,250 s on 16 vCPUs (AMD EPYC).", "r²SCAN relaxation in our DFT code (185 atoms): 180 s on 16 vCPUs (AMD EPYC).", "r²SCAN single point in our DFT code (185 atoms): 714 s on 16 vCPUs (AMD EPYC)."]}